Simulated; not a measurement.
{"formula": "Rb4LaU3Te8", "space_group": "R-3m", "property": "effective masses", "method": {"name": "r²SCAN+rVV10 without spin–orbit coupling or phonons, as the bare bands' conductivity masses, averaged over each edge's carriers at 300 K", "program": "The DFT code and BoltzTraP2 26.3.1", "known_error": "We have no test on magnets or on f bands, whose masses depend strongly on the functional."}, "notes": ["A carrier's mass is the harmonic mean over directions.", "The distance to the next band is the least at one k-point, among the states within 0.1 eV of the edge.", "A density-of-states mass is that of one band with both spins which would hold as many carriers.", "The moments are held in their order, which a real crystal may have lost at 300 K. Another order, even of nearly the same energy, can halve or double a heavy mass.", "Values are capped at 50 mₑ. A heavier mass is only rough, and the interpolation's noise can make it far too light.", "The calculated cell is nearly 4 copies of a smaller one. That folds the bands, so the next band can be the same one, brought from another wavevector.", "In reality an actinide's 5f bands are much changed by spin–orbit coupling and by correlation, which are left out, so the figures for any edge that is made of them are only a rough guide.", "The remaining notes are on the crystal's structure and ground state.", "A partly filled 5f shell has several states in r²SCAN, and a calculation can end in one that is up to 0.1 eV per atom above the lowest, with another gap and another ranking of the magnetic orders.", "The ground state's moments on uranium are the spins alone, without the orbital moments that spin–orbit coupling brings. The real moments on uranium, and their order, may be quite different, or they may vanish.", "With spin–orbit coupling a gap in r²SCAN+rVV10 is usually too narrow, so it needn't be nearer the real one than the gap without.", "r²SCAN+rVV10 can choose the wrong magnetic order, or give one to a crystal that really has none."], "caution": "Some of these results are doubtful; see the notes after them.", "values": {"electron_mass_mₑ": 0.48, "electron_masses_by_direction_mₑ": {"in the ab plane": 0.4, "along c": 0.81}, "electron_density_of_states_mass_mₑ": 0.54, "effective_density_of_conduction_states_at_300_K_per_cm3": 1e+19, "distance_to_the_next_conduction_band_of_its_spin_eV": 0.0, "distance_to_the_conduction_bottom_of_the_other_spin_eV": 0.33, "hole_mass_mₑ": 1.0, "hole_masses_by_direction_mₑ": {"in the ab plane": 0.67, "along c": "over 50"}, "hole_density_of_states_mass_mₑ": 0.97, "effective_density_of_valence_states_at_300_K_per_cm3": 2.4e+19, "distance_to_the_next_valence_band_of_its_spin_eV": 0.12, "distance_to_the_valence_top_of_the_other_spin_eV": 1.61}, "structure": {"cell": {"a": 9.285, "c": 25.308}, "sites": [["Rb", "3a", 0, 0, 0], ["Rb", "9e", 0.5, 0, 0], ["La", "3b", 0, 0, 0.5], ["U", "9d", 0.5, 0, 0.5], ["Te", "6c", 0, 0, 0.2356], ["Te", "18h", 0.1648, 0.8352, 0.0971]], "relaxed_in": "r²SCAN+rVV10", "starting_structure": "a calculated one from the Alexandria database"}, "ground_state": {"method": "r²SCAN+rVV10", "program": "dft", "energy_above_hull_meV_per_atom": 0, "magnetic_order": "ferromagnetic", "kind_of_order_is_decided_in_this_method": false}, "notes_on_the_results": {"notes": ["Spin–orbit coupling, which is left out, takes much of r²SCAN+rVV10's gap, so the real masses may be far from these, and even several times lighter.", "Two bands of one spin meet at the conduction bottom, to within 5 meV.", "Holes: 0.67 mₑ in the ab plane and 180 along c, with a harmonic mean of 1.01. Their density-of-states mass, that of one band with both spins which would hold as many carriers as all their valleys do, is 0.97 mₑ. At the edge's own wavevector, the next band of its spin lies 0.20 eV lower. Among the states within 0.1 eV of the edge, that vertical distance falls to about 0.12 eV. The other spin's edge lies about 1.61 eV lower.", "The gap of these bands, 0.21 eV, is well under HSE06's, 1.05, so their edges may be other states than the real ones, or have other shapes.", "The remaining notes are on the crystal's structure and ground state.", "The magnetic order is undecided, since the runs disagree on how the lowest states rank.", "In r²SCAN+rVV10, a gap as narrow as this crystal's is often half the real one, or less."]}, "run_times": {"this_property": ["r²SCAN+rVV10 single point with band energies, 6 runs (16 atoms, 4×4×4 k-mesh, spin-polarised): from 14 min (bands at 30 k-points) to 25 min (bands at 259 k-points) on 16 vCPUs (AMD EPYC), summing to 1.8 h.", "BoltzTraP2, band interpolation and Boltzmann transport (16 atoms, 15 bands, 723 irreducible k-points): 28 s on 4 vCPUs (AMD EPYC).", "Together these used 28 vCPU-hours."]}}